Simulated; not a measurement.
{"formula": "LaCoIr2Al4", "space_group": "R-3m", "property": "Bader charges", "method": {"name": "r²SCAN, with Bader's analysis of the density", "program": "our DFT code", "known_error": "In our tests on over 100 crystals, our DFT code's and VASP's mean charges of an element differed by 0.01 e in the median, and by about 0.3 e at most, in perchlorates, where our DFT code's match a calculation with all the electrons."}, "notes": ["Sites are numbered by element in the order of the structure's list, and are given only where an element's atoms differ by 0.05 e or more.", "A Bader charge is not an oxidation state: in a salt it's usually smaller, and in an alloy it also counts how the atoms share the space.", "Our own script averages the atoms' charges, and gives any maximum of the density on a bond between two like atoms of a non-metal or metalloid to those atoms.", "Electrons between the atoms, as in an electride, count as an atom's unless the density has a maximum there.", "The values leave out spin–orbit coupling.", "The remaining notes are on the crystal's structure and ground state.", "r²SCAN puts the magnetic metals Cr, Fe and Co too low in energy beside many of their compounds, so one that has been made can seem unstable, most of all where that element is among its competing phases."], "caution": "The crystal's structure or ground state is in some doubt; see the notes after the results.", "values": {"mean_charges_e": {"La": 1.38, "Co": -1.0, "Ir": -3.68, "Al": 1.74}, "charges_of_unlike_sites_e": {"Al1": 2.12, "Al2": 1.37}, "mean_basin_volumes_Å3": {"La": 24.4, "Co": 14.7, "Ir": 32.4, "Al": 7.8}}, "structure": {"cell": {"a": 4.171, "c": 26.935}, "sites": [["La", "3a", 0, 0, 0], ["Co", "3b", 0, 0, 0.5], ["Ir", "6c", 0, 0, 0.2299], ["Al", "6c", 0, 0, 0.1354], ["Al", "6c", 0, 0, 0.4114]], "relaxed_in": "r²SCAN", "starting_structure": "a calculated one from the Alexandria database"}, "ground_state": {"method": "r²SCAN", "program": "our DFT code", "energy_above_hull_meV_per_atom": 53, "magnetic_order": "antiferromagnetic"}, "notes_on_the_results": {"notes": ["The remaining notes are on the crystal's structure and ground state.", "DFT often gives a metal weak moments that the real one lacks, so this one's may not be real."]}, "run_times": {"this_property": ["Our DFT code, r²SCAN single point with Bader charges (16 atoms, 361 k-points, spin-polarised): 52 s on 16 vCPUs (AMD EPYC)."]}}